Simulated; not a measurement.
{"formula": "BaPd3Al2", "space_group": "P6/mmm", "property": "Bader charges", "method": {"name": "r²SCAN, with Bader's analysis of the density", "program": "our DFT code", "known_error": "In our tests on over 100 crystals, our DFT code's and VASP's mean charges of an element differed by 0.01 e in the median, and by about 0.3 e at most, in perchlorates, where our DFT code's match a calculation with all the electrons."}, "notes": ["A Bader charge is not an oxidation state: in a salt it's usually smaller, and in an alloy it also counts how the atoms share the space.", "Our own script averages the atoms' charges, and gives any maximum of the density on a bond between two like atoms of a non-metal or metalloid to those atoms.", "Electrons between the atoms, as in an electride, count as an atom's unless the density has a maximum there."], "structure": {"cell": {"a": 5.834, "c": 3.931}, "sites": [["Ba", "1a", 0, 0, 0], ["Pd", "3g", 0.5, 0, 0.5], ["Al", "2c", "1/3", "2/3", 0]], "relaxed_in": "r²SCAN", "starting_structure": "a calculated one from the Alexandria database"}, "values": {"mean_charges_e": {"Ba": 1.24, "Pd": -1.39, "Al": 1.47}, "mean_basin_volumes_Å3": {"Ba": 24.6, "Pd": 24.3, "Al": 9.2}}, "ground_state": {"method": "r²SCAN", "program": "our DFT code", "energy_above_hull_meV_per_atom": 19, "magnetic_order": "none"}, "run_times": {"this_property": ["Our DFT code, r²SCAN single point with Bader charges (6 atoms, 1,053 k-points): 16 s on 4 vCPUs (AMD EPYC)."]}}